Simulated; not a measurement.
{"formula": "LiBr", "space_group": "Fm-3m", "property": "the electronic and static permittivities, Born charges and optical vibrations at Γ", "method": {"name": "the dielectric response, starting from the crystal as relaxed in PBE+D3", "program": "our DFT code", "run_in": "PBE+D3", "as_run": ["Our DFT code calculated the response to a field and the vibrations at Γ by perturbation theory in PBE+D3, for the relaxed crystal."], "by_quantity": ["birefringence: PBE+D3, of the electrons alone, at long wavelengths; in size", "refractive index: PBE+D3, of the electrons alone, at long wavelengths"], "in_general": "Perturbation theory gives the electronic permittivity and, except in most magnets, the Born charges. Where it can't take the ground state's functional, another stands in. Harmonic vibrations give the ions' part. Against measurements, r²SCAN's electronic permittivity was typically 5% off (HSE06's 2%), at worst 31% high or 66% low, and the top frequency 3%. Across 120 crystals, r²SCAN's static permittivity was typically 4% off below 20, and 21% above. Our DFT code gives the electrons' response and force constants. A repeat uses VASP. Our own scripts take slopes where runs give only forces or Berry phases, impose symmetry and sum rules, find the modes, and apply Gonze and Lee's formulas."}, "notes": ["Our DFT code calculated the response to a field and the vibrations at Γ by perturbation theory in PBE+D3, for the relaxed crystal."], "structure": {"cell": {"a": 5.379}, "sites": [["Li", "4a", 0, 0, 0], ["Br", "4b", 0.5, 0.5, 0.5]], "relaxed_in": "PBE+D3", "starting_structure": "a measured one from the Crystallography Open Database"}, "values": {"electronic_permittivity": 3.54, "static_permittivity": 12.1, "refractive_index": 1.882, "birefringence": 0, "lowest_optical_vibration_at_Γ_in_cm⁻¹": 186, "highest_vibration_at_Γ_without_the_longitudinal_shift_in_cm⁻¹": 186, "highest_vibration_at_Γ_with_the_longitudinal_shift_in_cm⁻¹": 344}, "notes_on_the_results": {"notes": ["Electronic permittivity ε∞, with the ions held: 3.54. Well below the gap and above the vibrations, the mean gives a refractive index of 1.882.", "Born charges in e, as means over directions: Li +1.22, Br −1.22.", "Static permittivity, with the ions free and the cell held: 12.1. The ions' part comes from the vibration at 186 cm⁻¹, whose kinetic energy is 92% Li.", "Optical vibrations at Γ, without the longitudinal shift, in cm⁻¹: 186* (×3). Those marked * are infrared-active. With the field that a long polar wave brings, the highest frequency in any direction is 344 cm⁻¹."]}, "run_times": {"this_calculation": ["Our DFT code, PBE+D3 DFPT Γ-point phonons, permittivity and Born charges with their ground state (2 atoms, 6×6×6 k-mesh, 6×6×6 k-mesh for the field's response in a reduced basis): 9 s on 4 vCPUs (Intel Xeon)."]}}